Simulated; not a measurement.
{"formula": "Ba4Hf3O10", "space_group": "I4/mmm", "property": "point defect", "of": {"defect": "Nb on Hf's site", "site": ["Hf", "2a", 0, 0, 0]}, "method": {"name": "r²SCAN supercell at one k-point, searched from several starting structures in PBEsol, relaxed in VASP, given its energies by single points in our DFT code, corrected for its size, and set against HSE06's band edges", "program": "VASP 6.6.1 for the supercells' structures, with our DFT code for their energies, our DFT code for the band edges and the permittivity, and pydefect 0.10.1 for the correction", "known_error": "Twenty donors' levels were 0.15 eV from measured ones on average, but the seven deeper than 0.1 eV were 0.4 off and the worst 1.4; formation energies were 0.5 eV off for Schottky and Frenkel pairs, nearly all in halides, and a like calculation of neutral oxygen vacancies was 0.8 eV off. All those tests but the oxygen vacancies' had VASP's energies for the supercells, and not our DFT code's. The cells weren't relaxed again in our DFT code, which would usually change the energies only slightly. A capture's relaxation and emission peak are more sensitive to that."}, "notes": ["Where Nb has a partly filled d or f shell, its levels are less sure, since r²SCAN misplaces such a shell.", "Each charge's spin was chosen in PBEsol, at a k-point that splits degenerate levels, so a higher one may be the true one. Only the nearest neighbours are listed, so longer bonds may be left out. HSE06 often makes so wide a gap too narrow, by a few tenths of an eV or, in the widest, by over 2 eV, so levels may lie further from one edge or both than is given, and one just inside the true gap may be missed. The edges' error also passes into the formation energies of charged states, and of those with a shallow or localised carrier.", "The remaining notes are on the crystal's structure and ground state.", "The gap in r²SCAN is typically 20 to 30% too narrow, by our tests."], "structure": {"cell": {"a": 4.175, "c": 30.163}, "sites": [["Ba", "4e", 0, 0, 0.2963], ["Ba", "4e", 0, 0, 0.4312], ["Hf", "2a", 0, 0, 0], ["Hf", "4e", 0, 0, 0.1394], ["O", "4c", 0, 0.5, 0], ["O", "4e", 0, 0, 0.0693], ["O", "4e", 0, 0, 0.2082], ["O", "8g", 0, 0.5, 0.1386]], "relaxed_in": "r²SCAN", "starting_structure": "a calculated one from the Alexandria database"}, "values": {"host_band_gap_eV": 5.19, "stable_charges": [1, 0, -1], "transition_levels": [{"charges": "+1/0", "above_valence_band_eV": 4.21, "below_conduction_band_eV": 0.97}, {"charges": "0/-1", "above_valence_band_eV": 4.59, "below_conduction_band_eV": 0.6}], "formation_energy_with_fermi_level_at_valence_band_top_eV": {"+1": -3.7, "0": 0.52, "-1": 5.11}, "formation_energy_with_fermi_level_in_mid_gap_eV": -1.1, "growth_for_these_energies": {"favours_the_defect": "most", "chemical_potentials_from_elements_at_0_K_eV": {"Nb": 0.0, "Hf": -2.69}, "in_equilibrium_with": ["solid Ba₃Hf₂O₇ from the Materials Project", "solid BaNbO₃ from the Materials Project"]}, "unpaired_electrons": {"+1": 0, "0": 1, "-1": 2}, "capture_of_a_carrier": {"charge_before": 0, "captures": "hole", "zero_phonon_line_eV": 4.21, "relaxation_energy_eV": 0.91, "mean_phonon_energy_meV": 81, "huang_rhys_factor": 11.2, "classical_barrier_to_nonradiative_capture_eV": 3.01, "emission_peak_if_radiative_eV": 3.31, "emission_width_at_300_K_eV": 0.67}}, "ground_state": {"method": "r²SCAN", "program": "our DFT code", "energy_above_hull_meV_per_atom": 0, "magnetic_order": "none"}, "notes_on_the_results": {"notes": ["Charges from +1 to −3 were calculated, in a supercell of 85 atoms whose images lie 9.3 Å apart. There, at one mean-value k-point, away from Γ, VASP relaxed 18 defect structures with PBEsol, and then, with r²SCAN, the best at each charge that the defect held. A relaxation stops, often at its first step in the second functional, once it is predicted to gain under 4 meV more in the first or 8 meV in the second, and that gain is counted. One that runs out of steps may have up to 50 meV left. The size correction (after Kumagai and Oba) uses a static permittivity of 24 to 35 by axis. Of two sites it is on the one that is lowest at a charge of +1, by 0.00 eV in PBEsol. Its other charges were started only there, and on another site its levels may differ.", "Aligned by the mean electrostatic potential, HSE06's valence-band top lies 0.72 eV below r²SCAN's, and its conduction-band bottom 0.34 eV above r²SCAN's, whose gap is 4.13 eV with the supercell's settings. These values leave out spin–orbit coupling, which narrows the ground state's gap by 0.04 eV. Unless it is said below, a deep level stays put while those edges move, so its depth changes by that edge's shift.", "The formation energies and levels are from single points in our DFT code with r²SCAN, at the same k-point, on the structures that VASP relaxed: the perfect cell's and the defect's at charges of +1, 0 and −1. The elements' energies are our DFT code's too, as the chemical potentials are. The structures, the spins, the orbitals that decide which states count and the relaxation that follows a capture are VASP's. So are r²SCAN's own gap and band edges above, and the energy by which the perfect crystal traps a carrier, which therefore compares only roughly with the energies here. Any other structure's energy is VASP's, plus the two codes' difference at the nearest of those charges.", "At a charge of +1, it has 6 O at 2.03 Å, where Hf had 6 O at 2.09 Å. At a charge of 0, with one unpaired electron and 82% of the atoms' spin on one Nb, it has 6 O at 2.03 to 2.11 Å, where Hf had 6 O at 2.09 Å. At a charge of −1, with two unpaired electrons and 83% of the atoms' spin on one Nb, it has 6 O at 2.12 to 2.16 Å, where Hf had 6 O at 2.09 Å.", "At a charge of 0 the defect can capture a hole from the valence-band top, which frees 4.21 eV. The atoms then move, by 1.8 amu^½ Å in mass-weighted distance, and give 0.91 eV to phonons, so the emission peaks at 3.31 eV. Of that relaxation, 0.33 eV is the correction for the cell's size, mostly for the ions' polarisation beyond it. The motion and its forces are only those within the cell. By the forces that set off that motion, the phonons' mean energy is 81 meV, and so the Huang–Rhys factor is 11. That makes the band 0.64 eV wide at half its height in the cold, and 0.67 eV at 300 K. The two states' parabolas cross 3.0 eV up, which is the classical barrier to capture without light. Any error in HSE06's gap passes into these energies. Stiff modes rule the phonons' mean energy, so the Huang–Rhys factor is a lower bound. The hole is taken from its band's edge, though by this method it first traps itself in this crystal, by 0.47 eV, which would lower the zero-phonon line by as much. In our tests in GaN, this method's emission peaks were 0.15 to 0.9 eV too low.", "O₂ is taken as no richer than at 1000 K and 1 bar, and all else is at 0 K. With the Fermi level less than 3.70 eV above the valence-band top, or less than 0.08 eV below the conduction-band bottom, its energy is below zero, so it would form until it had pushed the Fermi level back."]}, "run_times": {"this_property": ["Our DFT code, r²SCAN single point, 5 runs: from 12 s (17 atoms, 49 k-points) to 2.5 min (85 atoms, 1 k-point, spin-polarised, charged cell) on 4 vCPUs, summing to 8.1 min.", "Our DFT code, HSE06 single point with band energies (17 atoms, 25 k-points, bands at 3 k-points): 51 s on 16 vCPUs (AMD EPYC).", "Our DFT code, r²SCAN single point with band energies (17 atoms, 81 k-points, bands at 4 k-points): 15 s on 4 vCPUs (AMD EPYC).", "Our DFT code, r²SCAN DFPT Γ-point phonons, permittivity and Born charges with their ground state (17 atoms, 49 k-points, further k-points of its own for the field's response): 48 s on 16 vCPUs (AMD EPYC).", "pydefect, finite-size charge corrections, 21 runs: 2 to 3 s each on 4 vCPUs (AMD EPYC), summing to 50 s.", "Its runs, timed or not, include those on the perfect crystal, and any on an element, but not those behind its hull of competing phases."]}}